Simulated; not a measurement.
{"formula": "AgInO(SeO4)", "space_group": "C2/c", "property": "band gap", "method": {"name": "HSE06, without phonons or spin–orbit coupling, but for the values that name the coupling", "program": "dft", "known_error": "In our tests on 80 compounds of Cu or Ag, HSE06 missed the measured gap by 0.35 eV on average, and was usually too narrow."}, "notes": ["Coordinates of k are in the reciprocal axes of the conventional cell."], "values": {"band_gap_eV": 2.3, "gap_type": "indirect", "valence_top_at": "zone-boundary point k = (0, 1, 0)", "conduction_bottom_at": "Γ", "least_direct_gap_eV": 2.47, "least_direct_gap_at": "Γ", "band_gap_with_spin_orbit_eV": 2.26}, "structure": {"cell": {"a": 7.292, "b": 9.23, "c": 7.339, "beta": 114.29}, "sites": [["Ag", "4e", 0, 0.3261, 0.25], ["In", "4a", 0, 0, 0], ["Se", "4e", 0, 0.6719, 0.25], ["O", "4e", 0, 0.0844, 0.25], ["O", "8f", 0.1031, 0.2256, 0.6331], ["O", "8f", 0.1683, 0.436, 0.9147]], "relaxed_in": "r²SCAN", "starting_structure": "a calculated one from the Alexandria database"}, "ground_state": {"method": "r²SCAN", "program": "dft", "energy_above_hull_meV_per_atom": 47, "band_gap_eV": 1.09, "magnetic_order": "none"}, "notes_on_the_results": {"notes": ["The gap with spin–orbit coupling is HSE06's, less the 0.04 eV that the coupling takes from the gap in r²SCAN on this structure."]}, "run_times": {"this_property": ["HSE06 single point with band energies (16 atoms, 84 k-points, bands at 4 k-points): 39 s on 16 vCPUs (AMD EPYC).", "r²SCAN+SOC single point with band energies (16 atoms, 45 k-points, with a search for the band edges over many further k-points): 30 s on 16 vCPUs (AMD EPYC).", "Together these used 18 vCPU-minutes.", "Of these, the runs added for a study of the band edges with spin–orbit coupling (methods run: r²SCAN+SOC) used 8.0 vCPU-minutes.", "A calculation may also rest on runs that weren't added for it."]}}